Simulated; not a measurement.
{"film": "hydrogenated amorphous silicon, with 10% H", "gas": "NO", "method": "Plane-wave PAW DFT in VASP 6.6.1, at Γ, in fixed periodic cells with one neutral molecule or atom of the gas. The learned potential PET-MAD-S 1.6, with D3, proposed the sites and paths, and chose the optimiser's steps. It knows no spin, so it was shown N₂ in place of NO. The search can therefore miss places where NO takes an electron from the film or reacts with it. Any structure here was then relaxed on r²SCAN+rVV10's own forces, with a cutoff of 400 eV and VASP's standard PAW datasets for most non-metals. Those settings also gave the vibrations, and leave multiple bonds such as N₂'s about 1% too long. Energies are single points at those structures, with more accurate datasets and a cutoff of 600 eV, in r²SCAN+rVV10, rev-vdW-DF2, PBE0-D3(BJ) and r²SCAN. The last lacks long-range dispersion, and any of them may prefer another site or path than the first's. NO is held in its doublet, and DFT tried it both ways round at each proposed place. Energies have no zero-point or thermal term, unless they say so.", "cells": "The film is modelled by 6 periodic cells, with no surface, which were chosen from 20 for a low energy, a wide gap and few dangling bonds. First learned NEP potentials quenched them from the melt at a median of about 20 K/ps and a chosen density, with springs against gas molecules, and the learned PET-MAD-S 1.6 annealed those. r²SCAN, in an earlier build of our DFT code, then aged each by keeping whichever of over 100 local disturbances lowered it, and r²SCAN+rVV10 relaxed it to zero stress. This case tried 5 of them, with their atoms relaxed again in VASP.", "check_against_measurements": "This case has no verdict of its own. r²SCAN+rVV10's medians, with zero-point energy, were compared with measurements by marks that were set beforehand. For He, Ne, H₂, O₂, Ar and N₂ in plain, melt-quenched amorphous SiO₂ they're 0.07 eV from silica glass's heats of solution on average, and five bind too strongly. That passes the mark of 0.1 eV, but is 64% of their mean size, so it shows little more than that they're small. SiO₂ of ordinary density that was built by bond switching does the same.", "known_errors": "These are in r²SCAN+rVV10, with percentages of the values' mean size. A case's cells scatter by 0.12 eV (33%) on average, as a standard deviation, so a median of five is itself rough. In cells of 22 films, nearly all of light elements, eight k-points, relaxing at the final settings, or single points in a second code (our DFT code) each moved the value by at most 0.006 eV (under 2%) on average, as did eight copies of the cell with one molecule, in the learned potential. A harder search from another seed found a site more than 0.05 eV lower in 1 of 30 cells, by 0.38 eV (57% of that one).", "film_alone": {"atoms_in_a_cell": {"H": 12, "Si": 108}, "density_g_per_cm3": 2.16, "median_gap_at_Γ_eV": {"r²SCAN+rVV10": 1.17, "rev-vdW-DF2": 1.01, "PBE0-D3(BJ)": 2.23, "r²SCAN": 1.18}}, "definitions": "A cell's energy of solution is that of moving one molecule or atom from the vacuum to the lowest site found in that cell, and is negative where it binds. The gas has to stay whole, with no new covalent bond, though it may bind to a metal's ion, and H₂O, NH₃, HF and H₂ to any cation. The potential relaxed it from dozens of starts in each cell, and r²SCAN+rVV10 from the lowest few of those. A real film also has rare sites that cells so small lack, which could hold the first of a gas more tightly. The gas's vibrations are harmonic, with the film held. One whose force constant is negative or under 0.05 eV/Å² is listed as soft, and is raised to that wherever it's used. The film's strain energy is that of its atoms as they stand, with the gas taken away, minus the relaxed film's. Two of the film's atoms count as bonded up to 0.33 Å beyond their covalent radii's sum, but not a metal to a metal, Si or Ge, nor two cations that only share an edge. A bond is listed as broken or made only if their distance also changes by more than 0.5 Å.", "cells_with_a_value": 5, "doubts": ["Some of these results are doubtful; see the notes after them."], "free_gas_in_r²SCAN+rVV10": {"bonds_Å": [1.165], "wavenumbers_per_cm": [1990]}, "median_energy_of_solution_eV": {"r²SCAN+rVV10": -0.24, "rev-vdW-DF2": -0.29, "PBE0-D3(BJ)": -0.13, "r²SCAN": 0.03}, "methods_with_dispersion_agree": {"on_the_sign": true, "spread_eV": 0.16, "as_a_percent_of_r²SCAN+rVV10's": 67}, "r²SCAN+rVV10's_median_with_the_gas's_zero-point_energy_eV": -0.21, "by_cell": {"cell 1": {"energy_above_the_free_gas_eV": {"r²SCAN+rVV10": -0.21, "rev-vdW-DF2": -0.21, "PBE0-D3(BJ)": -0.13, "r²SCAN": 0.03}, "r²SCAN+rVV10": {"zero-point_energy_above_the_free_gas's_eV": 0.03, "gas's_wavenumbers_per_cm": [70, 90, 130, 150, 190, 1870], "gas's_bonds_Å": [1.17], "nearest_contacts_Å": "N···H 2.24, N···H 2.45, N···H 2.60, O···H 2.68, N···H 2.81, O···Si 2.84", "gas's_Bader_charge": -0.1, "gas's_share_of_its_free_spin": 0.94, "from_its_centre_to_the_untouched_film's_nearest_atom_Å": 2.33, "film's_largest_move_Å": "H 0.12", "film's_strain_energy_eV": 0.03, "film's_bonds_changed": "none", "gas's_atoms_from_its_centre_Å": "N 0.08 -0.58 -0.22; O -0.07 0.51 0.19", "film's_atoms_within_4_Å_of_that_centre": "H -2.12 -0.05 -1.16; H 0.15 -0.46 -2.46; H -2.27 -0.61 1.24; H -0.34 -2.44 1.55; Si 2.32 1.29 1.52; H 1.61 -2.88 -0.68; Si 3.31 -0.77 1.40; H 2.81 0.94 -2.24; Si -3.59 0.22 -1.06; Si -0.63 -0.13 -3.69; Si 0.86 1.46 3.35; Si -2.62 -0.39 2.67; Si 0.19 -2.33 2.95; Si -0.62 -0.29 3.84; Si 2.51 3.06 -0.07"}}, "cell 2": {"energy_above_the_free_gas_eV": {"r²SCAN+rVV10": -0.24, "rev-vdW-DF2": -0.43, "PBE0-D3(BJ)": 0.11, "r²SCAN": 0.03}, "r²SCAN+rVV10": {"zero-point_energy_above_the_free_gas's_eV": 0.03, "gas's_wavenumbers_per_cm": [90, 140, 180, 240, 370, 1470], "gas's_bonds_Å": [1.223], "nearest_contacts_Å": "N···Si 2.02, N···Si 2.52, O···Si 2.86, O···Si 3.02, N···Si 3.11, N···Si 3.22", "gas's_Bader_charge": -0.76, "gas's_share_of_its_free_spin": 0.85, "from_its_centre_to_the_untouched_film's_nearest_atom_Å": 2.53, "film's_largest_move_Å": "Si 0.14", "film's_strain_energy_eV": 0.15, "film's_bonds_changed": "none", "gas's_atoms_from_its_centre_Å": "N -0.10 0.54 0.35; O 0.09 -0.48 -0.30", "film's_atoms_within_4_Å_of_that_centre": "Si -1.17 2.09 -0.38; Si 1.26 2.51 -0.43; Si -2.36 0.54 -1.75; Si 2.96 1.11 0.37; Si 0.32 -3.26 0.30; Si -0.51 0.62 -3.33; Si 2.42 0.49 2.57; Si -0.81 -2.72 2.27; Si -3.11 -1.62 -1.02; Si -2.41 -0.97 2.59; Si 0.53 1.84 3.22; Si -1.81 1.28 3.14; Si -1.47 -3.33 -1.28; Si 2.66 -2.80 0.19; Si 3.72 -0.88 -0.74; Si -2.38 2.81 1.49"}}, "cell 3": {"energy_above_the_free_gas_eV": {"r²SCAN+rVV10": -0.44, "rev-vdW-DF2": -0.51, "PBE0-D3(BJ)": -0.3, "r²SCAN": -0.19}, "r²SCAN+rVV10": {"zero-point_energy_above_the_free_gas's_eV": 0.02, "gas's_wavenumbers_per_cm": [50, 60, 90, 100, 140, 1840], "gas's_bonds_Å": [1.174], "nearest_contacts_Å": "O···H 2.59, O···H 2.69, N···Si 2.93, O···H 3.01, N···H 3.20, O···H 3.22", "gas's_Bader_charge": -0.14, "gas's_share_of_its_free_spin": 0.96, "from_its_centre_to_the_untouched_film's_nearest_atom_Å": 2.74, "film's_largest_move_Å": "H 0.04", "film's_strain_energy_eV": 0.01, "film's_bonds_changed": "none", "gas's_atoms_from_its_centre_Å": "N 0.58 0.10 0.21; O -0.51 -0.09 -0.18", "film's_atoms_within_4_Å_of_that_centre": "H -2.03 0.41 1.85; H -0.68 -2.61 0.75; H -0.45 -1.75 -2.69; Si 2.63 1.19 -1.58; H 1.41 -2.42 1.99; Si 0.37 2.17 2.85; Si 0.87 2.25 -2.68; H -3.01 -1.31 1.57; H -2.24 -2.36 -1.66; Si -1.43 2.73 -2.06; Si -1.93 1.48 2.90; H -3.81 0.43 0.32; Si -0.77 -0.78 -3.76; Si 2.82 -2.35 1.49"}}, "cell 4": {"energy_above_the_free_gas_eV": {"r²SCAN+rVV10": -0.13, "rev-vdW-DF2": -0.16, "PBE0-D3(BJ)": -0.02, "r²SCAN": 0.11}, "r²SCAN+rVV10": {"zero-point_energy_above_the_free_gas's_eV": 0.03, "gas's_wavenumbers_per_cm": [50, 80, 150, 160, 230, 1850], "gas's_bonds_Å": [1.172], "nearest_contacts_Å": "N···H 2.40, N···H 2.42, O···H 2.47, N···H 2.79, O···H 2.84, N···Si 2.94", "gas's_Bader_charge": -0.14, "gas's_share_of_its_free_spin": 0.92, "from_its_centre_to_the_untouched_film's_nearest_atom_Å": 2.22, "film's_largest_move_Å": "H 0.25", "film's_strain_energy_eV": 0.06, "film's_bonds_changed": "none", "gas's_atoms_from_its_centre_Å": "N -0.31 -0.39 -0.38; O 0.27 0.34 0.34", "film's_atoms_within_4_Å_of_that_centre": "H 1.11 1.23 -1.80; H -1.80 -1.03 1.38; H -1.84 1.11 -1.51; H 2.88 -0.08 1.37; Si -1.57 -0.57 2.78; Si 1.26 0.35 -3.00; Si 1.09 -1.96 -2.44; H -2.02 -2.59 -0.53; Si 1.39 -3.13 -0.20; Si 0.62 -1.12 3.45; Si 2.57 0.01 2.84; Si 0.13 3.04 2.38; Si 0.64 -3.14 2.22; Si 0.93 3.83 0.17"}}, "cell 5": {"energy_above_the_free_gas_eV": {"r²SCAN+rVV10": -0.29, "rev-vdW-DF2": -0.29, "PBE0-D3(BJ)": -0.22, "r²SCAN": -0.05}, "r²SCAN+rVV10": {"zero-point_energy_above_the_free_gas's_eV": 0.03, "gas's_wavenumbers_per_cm": [60, 70, 100, 110, 150, 1910], "gas's_bonds_Å": [1.17], "nearest_contacts_Å": "N···H 2.36, O···H 2.65, N···H 2.67, N···H 2.71, N···H 2.71, N···H 3.02", "gas's_Bader_charge": -0.08, "gas's_share_of_its_free_spin": 0.97, "from_its_centre_to_the_untouched_film's_nearest_atom_Å": 2.51, "film's_largest_move_Å": "H 0.12", "film's_strain_energy_eV": 0.01, "film's_bonds_changed": "none", "gas's_atoms_from_its_centre_Å": "N -0.05 -0.01 0.62; O 0.04 0.01 -0.54", "film's_atoms_within_4_Å_of_that_centre": "H -2.17 -1.41 -0.18; H 2.53 0.62 0.27; H 0.28 -2.08 1.70; H 0.22 2.68 0.53; H 2.74 -1.14 0.89; H -0.22 1.71 2.71; H -2.01 -1.11 2.65; H -2.68 2.18 0.86; Si 3.31 1.82 -0.16; Si 0.77 -1.74 -3.30; Si -3.42 -1.37 -1.00; Si 0.26 3.77 -0.49; Si -0.74 1.85 -3.33; H 0.26 0.02 3.92"}}}, "notes_on_the_results": {"doubts": ["The gas broke up or bonded to the film in r²SCAN+rVV10's runs at 5 of 11 sites. Those runs are left out. Many starts force it into tight places, so that share isn't a likelihood. Such a reaction could hold it more tightly, or carry it through in another form.", "At cell 2's lowest site, the gas has taken 0.8 of an electron, so it's partly an ion, which semilocal functionals tend to favour."]}, "run_times": ["r²SCAN+rVV10 relaxation and vibrations of the free gas, in VASP (2 atoms): 623 s on 16 vCPUs (Intel Xeon).", "single points in r²SCAN+rVV10, then rev-vdW-DF2, then r²SCAN, then PBE0-D3(BJ), in VASP, 12 runs (2 to 122 atoms): 379 to 6,850 s each on 16 vCPUs (AMD EPYC, Intel Xeon).", "r²SCAN+rVV10 relaxation of the film alone, in VASP, 5 runs (120 atoms): 241 to 416 s each on 16 vCPUs (AMD EPYC, Intel Xeon).", "the search for sites and paths with the learned potential PET-MAD-S 1.6, 5 runs (122 atoms): 1,270 to 3,773 s each on 16 vCPUs (AMD EPYC, Intel Xeon).", "r²SCAN+rVV10 relaxation of the gas at a site, in VASP, 22 runs (122 atoms): 620 to 4,417 s each on 16 vCPUs (AMD EPYC, Intel Xeon).", "single points in r²SCAN+rVV10, in VASP, 6 runs (120 atoms): 317 to 698 s each on 16 vCPUs (AMD EPYC, Intel Xeon).", "r²SCAN+rVV10 vibrations of the gas in the held film, in VASP, 6 runs (122 atoms): 1,973 to 4,696 s each on 16 vCPUs (AMD EPYC, Intel Xeon).", "r²SCAN+rVV10 search for the saddle at a top, in VASP, 14 runs (122 atoms): 1,548 to 8,123 s each on 16 vCPUs (AMD EPYC, Intel Xeon).", "r²SCAN+rVV10 relaxations from both sides of the highest top, in VASP (122 atoms): 6,986 s on 16 vCPUs (AMD EPYC)."]}